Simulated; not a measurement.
{"formula": "Cs3PdO2", "space_group": "Pnnm", "property": "a calculation that gave no result", "of": {"calculation": "a calculation of field gradients", "settings": {"element": "O", "spin_orbit": false}}, "method": {"name": "a calculation of field gradients, for the crystal as relaxed in r²SCAN+rVV10", "program": "dft"}, "notes": ["The remaining notes are on the crystal's structure and ground state.", "Without a U, the gap in r²SCAN+rVV10 of a compound with moments on an open d shell can be several times too narrow.", "r²SCAN+rVV10 can choose the wrong magnetic order, or give one to a crystal that really has none."], "structure": {"cell": {"a": 6.244, "b": 11.593, "c": 4.674}, "sites": [["Cs", "2a", 0, 0, 0], ["Cs", "4g", 0.412, 0.2308, 0], ["Pd", "2c", 0, 0.5, 0], ["O", "4g", 0.2355, 0.6095, 0]], "relaxed_in": "r²SCAN+rVV10", "starting_structure": "a calculated one from the Alexandria database"}, "ground_state": {"method": "r²SCAN+rVV10", "program": "dft", "energy_above_hull_meV_per_atom": 36, "magnetic_order": "antiferromagnetic"}, "notes_on_the_results": {"notes": ["The electrons settled in another state when they were calculated again."]}, "run_times": {"this_calculation": ["r²SCAN+rVV10 single point with electric field gradients (24 atoms, 144 k-points, spin-polarised): 2.1 min on 16 vCPUs (Intel Xeon)."]}}